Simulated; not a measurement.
{"reaction": "Ru(hfac)2(CO)2 → Ru(hfac)(CO)2 + hfac", "what": "Loss of hfac from dicarbonylbis(hexafluoroacetylacetonato)ruthenium as a radical, in the gas", "ligands": {"hfac": "hexafluoroacetylacetonato", "CO": "carbonyl"}, "about": "Each species is calculated as one uncharged molecule in vacuum, in its lowest form found, whatever its form in a real solid, liquid or vapour. Molecules are chosen to fill series, and some have never been made.", "series": ["Loss of X from Ru(CO)2X2 as a radical, in the gas"], "method": {"program": "The DFT code, in Gaussian basis sets, with all electrons and scalar relativity (X2C).", "structures": "Shapes, conformers and spins were searched with the learned potential OrbMol-v2. The lowest few of each spin were then relaxed in PBE0-D3(BJ), which also gave the harmonic vibrations. That used x2c-TZVPPall on C and H, and the energies' basis on other atoms.", "energies": "Single points on those structures, each with a search for lower electronic states, in x2c-TZVPPall (quadruple zeta from K on) with added diffuse functions, and with no counterpoise correction. Open shells are unrestricted, and so is a singlet where that lowers it. Each species has the spin that is lowest in ωB97M-V, which is the main method. ωB97M(2) is a double hybrid. Its second-order term can fail badly for a partly filled d shell, above all in the first row.", "thermal_terms": "An ideal gas at 1 bar, of rigid rotors with PBE0-D3(BJ)'s unscaled harmonic vibrations. The entropy of modes under about 100 cm⁻¹ is damped by Grimme's formula. Only one conformer counts, so entropies and free energies of floppy molecules are rough. All the methods share these terms, and the spin–orbit shift.", "charges_and_bond_orders": "Intrinsic charges and spin populations come from the DFT code's own form of intrinsic atomic orbitals, and bond orders are Wiberg–Mayer indices in similar orbitals.", "spin_orbit_coupling": "Its shift is that of self-consistent two-component PBE0, in a triple-zeta basis with spin–orbit core potentials on heavy atoms. A light degenerate radical has its first-order lowering instead, and a free F, Cl or Br atom has its hydride's shift plus that lowering (an atom's from the DFT code's built-in PBE atom)."}, "check_against_measurements": "This reaction counts as unchecked, as the check had too few cases like it. On 30 measured transition metals' bond enthalpies (nearly all to F, Cl or methyl, and none of them to Zr or Hf), ωB97M-V is off by a mean of 18 kJ/mol (4.8%), and passes the marks that were set beforehand.", "check_of_the_search": "Of 139 random reactions that were searched again, with 2.5 times the effort and other random starts, 0 of 263 species and 2 of 32 saddles came out over 4 kJ/mol lower. The largest fall in a barrier was 41 kJ/mol (13%). The reaction enthalpies moved by a mean of 0.1 kJ/mol (0.04%). That leaves out 1 whose repeat hadn't ended.", "products_less_reactants": {"enthalpy_at_298_K_kJ_per_mol": {"ωB97M-V": 336.8, "PBE0-D3(BJ)": 322.2, "r²SCAN-D4": 343.7, "ωB97M(2)": 361.7}, "agreement": "The 4 values agree on its sign. They span 39 kJ/mol, or 12% of ωB97M-V's.", "its_parts_kJ_per_mol": {"ωB97M-V electronic energy": 349.9, "spin–orbit shift": -0.3, "PBE0-D3(BJ) zero-point energy": -14.7, "heating to 298 K": 2.0}, "PBE0-D3(BJ)_entropy_at_298_K_J_per_mol_K": 240, "ωB97M-V_Gibbs_energy_at_1_bar_kJ_per_mol": {"298 K": 265, "500 K": 215, "700 K": 165}, "D3(BJ)_dispersion's_part_of_PBE0's_value_kJ_per_mol": 22.6}, "the_broken_bond_in_PBE0-D3(BJ)": {"ligand": "hfac", "binds": "by 2 of its 2 possible donor atoms", "distances_Å": {"Ru–O": [2.042, 2.065]}, "sum_of_those_bonds'_orders": 0.71, "ligand's_intrinsic_charge_e": -0.5, "ligand's_Bader_charge_e": -0.63, "electronic_energy_to_part_the_unrelaxed_fragments_kJ_per_mol": 469, "their_relaxation_afterwards_kJ_per_mol": {"the rest": -100, "the ligand": -34}}, "ceilings_on_the_rate": {"method": "A rough ceiling, as no path was searched: the equilibrium constant, times the rate at which the two products would rejoin if every collision of hard spheres 5 Å across did so, and at most kT/h. A barrier to rejoining, a change of spin or the need to line up makes the real rate lower, perhaps by powers of ten. It's the forward rate alone, in the high-pressure limit, so a small molecule at a reactor's pressure can be far slower, and a surface far faster. The rates aren't checked against measurements, and an error of 10 kJ/mol changes one 8-fold at 300 °C. The methods share their entropies, whose error can be tenfold too, and isn't in the spread.", "200 °C": {"log10_of_the_rate_per_s": {"ωB97M-V": -14.9, "PBE0-D3(BJ)": -13.3, "r²SCAN-D4": -15.7, "ωB97M(2)": -17.7}, "spread_across_methods_in_powers_of_ten": 4.4, "in_ωB97M-V": {"set_by": "the products' parting", "ΔH_kJ_per_mol": 336, "log10_of_the_prefactor_of_exp(−ΔH/RT)_per_s": 22.1}}, "300 °C": {"log10_of_the_rate_per_s": {"ωB97M-V": -8.4, "PBE0-D3(BJ)": -7.1, "r²SCAN-D4": -9.0, "ωB97M(2)": -10.7}, "spread_across_methods_in_powers_of_ten": 3.6, "in_ωB97M-V": {"set_by": "the products' parting", "ΔH_kJ_per_mol": 335, "log10_of_the_prefactor_of_exp(−ΔH/RT)_per_s": 22.1}}, "400 °C": {"log10_of_the_rate_per_s": {"ωB97M-V": -3.8, "PBE0-D3(BJ)": -2.7, "r²SCAN-D4": -4.4, "ωB97M(2)": -5.8}, "spread_across_methods_in_powers_of_ten": 3.1, "in_ωB97M-V": {"set_by": "the products' parting", "ΔH_kJ_per_mol": 334, "log10_of_the_prefactor_of_exp(−ΔH/RT)_per_s": 22.1}}}, "species": [{"species": "Ru(hfac)2(CO)2", "name": "dicarbonylbis(hexafluoroacetylacetonato)ruthenium", "formula": "C12H2F12O6Ru", "spin": "singlet", "spins_tried": ["singlet", "triplet", "quintet"], "starts_relaxed": {"by the learned potential": 46, "by DFT, until clearly higher": 8}, "in_PBE0-D3(BJ)": {"bonds_to_the_centre": [{"ligand": "hfac", "count": 2, "binds": "by 2 of its 2 possible donor atoms", "distances_Å": {"Ru–O": [2.042, 2.065]}, "sum_of_those_bonds'_orders": 0.71, "ligand's_intrinsic_charge_e": -0.5}, {"ligand": "CO", "count": 2, "distances_Å": {"Ru–C": 1.873}, "bond_order": 1.02, "relaxed_force_constant_N_per_m": 298, "ligand's_intrinsic_charge_e": 0.05}], "angles_degrees": {"C–Ru–C": [90], "C–Ru–O": [91, 93, 94, 176], "O–Ru–O": [83, 85, 91, 174]}, "centre's_charge_e": {"intrinsic": 0.91, "Bader": 1.38}, "dipole_moment_D": 0.66, "highest_filled_level_eV": -7.79, "orbital_gap_eV": 4.72, "zero_point_energy_kJ_per_mol": 405.6, "entropy_at_298_K_J_per_mol_K": 782, "strongest_harmonic_infrared_bands_[cm⁻¹,km/mol]": [[1203, 826], [1245, 943], [1284, 822], [2132, 748], [2186, 738]], "atoms_Å": "Ru 0.000 0.000 0.000; F 0.832 -3.707 2.801; C 1.061 -2.506 3.332; F 2.369 -2.272 3.288; F 0.690 -2.544 4.610; C 0.302 -1.434 2.532; O 0.705 -1.364 1.346; C -0.700 -0.713 3.172; C -1.465 0.262 2.544; C -2.543 0.994 3.358; F -3.742 0.785 2.817; F -2.587 0.592 4.627; F -2.303 2.304 3.348; O -1.409 0.661 1.357; H -0.891 -0.922 4.211; F -0.904 4.898 -1.844; C -1.164 3.606 -2.036; F -2.477 3.428 -1.927; F -0.801 3.294 -3.280; C -0.422 2.703 -1.037; O -0.717 1.494 -1.193; C 0.456 3.293 -0.134; C 1.195 2.575 0.799; C 2.130 3.340 1.748; F 1.782 3.103 3.012; F 3.385 2.930 1.576; F 2.095 4.656 1.550; O 1.216 1.338 0.999; H 0.567 4.364 -0.159; C -1.160 -1.244 -0.784; O -1.866 -1.996 -1.257; C 1.324 -0.474 -1.238; O 2.127 -0.761 -1.985"}}, {"species": "Ru(hfac)(CO)2", "name": "dicarbonyl(hexafluoroacetylacetonato)ruthenium", "formula": "C7HF6O4Ru", "spin": "doublet", "⟨S²⟩_in_ωB97M-V": 0.754, "spins_tried": ["doublet", "quartet"], "starts_relaxed": {"by the learned potential": 30, "by DFT, until clearly higher": 6}, "in_PBE0-D3(BJ)": {"bonds_to_the_centre": [{"ligand": "hfac", "count": 1, "binds": "by 2 of its 2 possible donor atoms", "distances_Å": {"Ru–O": [2.067, 2.067]}, "sum_of_those_bonds'_orders": 0.6, "ligand's_intrinsic_charge_e": -0.61}, {"ligand": "CO", "count": 2, "distances_Å": {"Ru–C": 1.863}, "bond_order": 1.11, "relaxed_force_constant_N_per_m": 328, "ligand's_intrinsic_charge_e": -0.03}], "angles_degrees": {"C–Ru–C": [88], "C–Ru–O": [93, 179], "O–Ru–O": [87]}, "centre's_charge_e": {"intrinsic": 0.66, "Bader": 1.0}, "centre's_intrinsic_spin_population": 1.08, "dipole_moment_D": 0.07, "highest_filled_level_eV": -7.65, "orbital_gap_eV": 4.02, "zero_point_energy_kJ_per_mol": 223.8, "entropy_at_298_K_J_per_mol_K": 561, "strongest_harmonic_infrared_bands_[cm⁻¹,km/mol]": [[1202, 493], [1242, 488], [1281, 438], [2094, 942], [2160, 859]], "atoms_Å": "Ru 0.000 0.000 0.000; F 4.381 -3.077 0.580; C 3.775 -1.953 0.962; F 3.616 -1.999 2.283; F 4.583 -0.933 0.675; C 2.416 -1.755 0.274; O 1.836 -0.703 0.636; C 1.980 -2.710 -0.637; C 0.762 -2.594 -1.297; C 0.350 -3.690 -2.291; F 1.264 -4.655 -2.393; F -0.796 -4.248 -1.905; F 0.170 -3.164 -3.501; O -0.093 -1.682 -1.197; H 2.604 -3.564 -0.838; C 0.107 1.509 1.088; O 0.170 2.432 1.753; C -1.658 0.614 -0.588; O -2.672 0.990 -0.946"}}, {"species": "hfac", "name": "the neutral radical of the hexafluoroacetylacetonato ligand", "formula": "C5HF6O2", "smiles": "[O]C(=CC(=O)C(F)(F)F)C(F)(F)F", "spin": "doublet", "⟨S²⟩_in_ωB97M-V": 0.775}], "run_times": ["search over shapes, conformers and spins, with the learned potential OrbMol-v2, 3 runs (14 to 33 atoms): 67 to 594 s each on 4 vCPUs (AMD EPYC).", "PBE0-D3(BJ) relaxations and vibrations, in the DFT code (33 atoms): 2,138 s on 32 vCPUs (AMD EPYC).", "single points in four functionals, with PBE0's charges and bond orders, in the DFT code (33 atoms): 312 s on 32 vCPUs (AMD EPYC).", "PBE0-D3(BJ) relaxations and vibrations, in the DFT code (19 atoms): 1,914 s on 16 vCPUs (AMD EPYC).", "single points in four functionals, with PBE0's charges and bond orders, in the DFT code (19 atoms): 249 s on 16 vCPUs (AMD EPYC).", "PBE0-D3(BJ) relaxations and vibrations, in the DFT code (14 atoms): 222 s on 8 vCPUs (AMD EPYC).", "single points in four functionals, with PBE0's charges and bond orders, in the DFT code (14 atoms): 73 s on 8 vCPUs (AMD EPYC).", "PBE0 single points without and with spin–orbit coupling, in the DFT code (33 atoms): 63 s on 16 vCPUs (AMD EPYC).", "PBE0 single points without and with spin–orbit coupling, in the DFT code, 2 runs (14 to 19 atoms): 154 to 218 s each on 8 vCPUs (AMD EPYC).", "PBE0-D3(BJ) single points of the two unrelaxed fragments, in the DFT code (19 atoms): 30 s on 16 vCPUs (AMD EPYC)."]}